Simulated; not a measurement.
{"formula": "CuAlTeS", "space_group": "Cc", "property": "point defect", "of": {"defect": "Te on S's site"}, "method": {"name": "DD-RSH-CAM supercell at one k-point, with the atoms held where r²SCAN left them after a search in PBEsol, and corrected for its size", "program": "VASP 6.6.1, with our DFT code for the band gap and the permittivities, and pydefect 0.10.1 for the correction"}, "notes": ["Charges from +2 to −2 were calculated, in a supercell of 48 atoms whose images lie 10.5 Å apart. There, at one mean-value k-point, away from Γ, VASP relaxed 16 defect structures with PBEsol, and then, with r²SCAN, the best at each charge that the defect held. A relaxation stops, often at its first step in the second functional, once it is predicted to gain under 4 meV more in the first or 8 meV in the second, and that gain is counted. One that runs out of steps may have up to 50 meV left. The size correction (after Kumagai and Oba) uses a static permittivity of 9.3 to 9.8 by axis.", "VASP then ran DD-RSH-CAM on four of the defect's structures and on the perfect cell, with the atoms held. Those are the states that were stable in r²SCAN or might become so, and the hybrid hasn't tested any other charge. The valence-band top is the perfect cell's highest level, moved by r²SCAN's step from its k-point to the true top, and the gap of 3.0 eV is DD-RSH-CAM's by our DFT code. These values leave out spin–orbit coupling, which narrows the ground state's gap by 0.02 eV. DD-RSH-CAM's share of exact exchange falls from 100% at short range to 13% at long range, which is the inverse of the crystal's electronic permittivity, and is half way between at 0.4 Å. In our tests DD-RSH-CAM gives Cu₂O its measured gap, but makes those of CuCl, CuBr and CuI 0.5 to 0.8 eV too wide.", "An electron that might trap itself beside it wasn't sought. Only the nearest neighbours are listed, so longer bonds may be left out.", "The remaining notes are on the crystal's structure and ground state.", "r²SCAN puts Cu's and Ag's filled d levels too high, so such a compound's gap is typically 0.6 to 1.1 eV too narrow, and can close."], "caution": "Some of these results are doubtful; see the notes after them.", "values": {"host_band_gap_eV": 2.98, "stable_charges": [0, -2], "further_charges_may_be_stable": true, "transition_levels": [{"charges": "0/-2", "above_valence_band_eV": 2.93, "below_conduction_band_eV": 0.05}]}, "structure": {"cell": {"a": 8.003, "b": 8.001, "c": 6.83, "beta": 124.73}, "sites": [["Cu", "4a", 0, 0.1511, 0], ["Al", "4a", 0.0449, 0.3941, 0.4986], ["Te", "4a", 0.148, 0.121, 0.7497], ["S", "4a", 0.15, 0.3788, 0.249]], "relaxed_in": "r²SCAN", "starting_structure": "a calculated one from the Open Quantum Materials Database"}, "ground_state": {"method": "r²SCAN", "program": "our DFT code", "energy_above_hull_meV_per_atom": 45, "magnetic_order": "none"}, "notes_on_the_results": {"notes": ["A charge of +1 isn't counted, since its last carriers may belong to the host, and stay near the defect only in so small a cell. But it may be a real state of the defect.", "As the Fermi level rises through the gap, the defect's charge seems to go from +1 to 0, then −2. (+1/0) isn't settled, and came out 0.04 eV above the valence-band top and 2.94 eV below the conduction-band bottom. (0/−2) lies 2.93 eV above the valence-band top and 0.05 eV below the conduction-band bottom. It takes more than one electron at once (negative U), and there the charge −1 lies 0.23 eV higher.", "Counting from the valence-band top, the study from r²SCAN's energies, in HSE06's gap of 2.5 eV, has (0/−2) at 2.43 eV. That puts (0/−2) 0.05 eV below HSE06's conduction-band bottom.", "At a charge of 0, it has 2 Cu at 2.55 Å and 2 Al at 2.58 Å, where S had 2 Al at 2.30 Å and 2 Cu at 2.31 Å. At a charge of +1, with one unpaired electron and 59% of the atoms' spin on four Te and one Cu, it has 2 Cu at 2.55 Å and 2 Al at 2.59 Å, where S had 2 Al at 2.30 Å and 2 Cu at 2.31 Å. At a charge of −2, it has 2 Cu at 2.55 Å and 2 Al at 2.55 to 2.95 Å, where S had 2 Al at 2.30 Å and 2 Cu at 2.31 Å, and lies 0.3 Å off the site, and one Al atom has moved 0.9 Å away from the defect's site.", "That near the conduction-band bottom, and at so high a charge, (0/−2) may not lie in the gap at all, given the error of the correction for the cell's size."], "on_the_method": {"known_error": "This sort of defect wasn't checked systematically, but donors' levels deeper than 0.1 eV were 0.4 eV from measured ones on average, and anion vacancies' 0.2 eV."}}, "run_times": {"this_property": ["Our DFT code, r²SCAN DFPT permittivity and Born charges with their ground state (8 atoms, 80 k-points, 288-point k-mesh for the density and further k-points of its own for the field's response): 57 s on 16 vCPUs (AMD EPYC).", "Our DFT code, RPA@r²SCAN dielectric matrix at one q-point with its ground state (8 atoms, 4 k-points, 750 empty bands, 150 eV screening cutoff): 12 s on 16 vCPUs (AMD EPYC).", "Our DFT code, DD-RSH-CAM single point (8 atoms, 60 k-points): 34 s on 16 vCPUs (AMD EPYC 9R45).", "Our DFT code, DD-RSH-CAM's screened stand-in single point with band energies (8 atoms, 60 k-points, bands at 2 k-points): 93 s on 16 vCPUs (Intel Xeon).", "Our DFT code, r²SCAN single point (8 atoms, 60 k-points): 6 s on 4 vCPUs (AMD EPYC 9R45).", "Our DFT code, HSE06 single point with band energies (8 atoms, 60 k-points, bands at 2 k-points): 96 s on 16 vCPUs (Intel Xeon).", "Our DFT code, r²SCAN single point with band energies (8 atoms, 5×5×5 k-mesh, bands at 4 k-points): 8 s on 4 vCPUs (AMD EPYC 9R45).", "Our DFT code, r²SCAN DFPT Γ-point phonons, permittivity and Born charges with their ground state (8 atoms, 80 k-points, 288-point k-mesh for the density and further k-points of its own for the field's response): 86 s on 16 vCPUs (AMD EPYC).", "pydefect, finite-size charge corrections, 20 runs: 2 to 3 s each on 4 vCPUs (AMD EPYC), summing to 44 s.", "Its runs, timed or not, include those on the perfect crystal, and the semilocal search for the defect's structures."]}}